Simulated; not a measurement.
{"formula": "AgAlO2", "space_group": "R3m", "property": "infrared spectrum", "method": {"name": "r²SCAN, from the harmonic vibrations at Γ and the Born charges", "program": "dft", "known_error": "In our tests of r²SCAN on 200 measured infrared and Raman lines of 41 crystals, half of the frequencies were within 1.6% and nine in ten within 7%, soft ones worst, but no intensity was compared with a measurement."}, "notes": ["By symmetry, the optical modes are 3A1 + 3E, seen in both Raman and infrared spectra.", "Only a few kinds of bond are examined in naming a mode's motion, so it may also stretch others.", "The lines are at their harmonic, transverse frequencies, and a negative one is imaginary. Stability away from Γ wasn't calculated. Intensities are areas, averaged over directions and for a mole of the formula as it's written. A relative one has the largest as 100. Brackets give the direction of the field that is absorbed. Only the main shares of the kinetic energy are given.", "The remaining notes are on the crystal's structure and ground state.", "r²SCAN puts Cu's and Ag's filled d levels too high, so such a compound's gap is typically 0.8 to 1.5 eV too narrow, and can close."], "caution": "Some of these results are doubtful; see the notes after them.", "structure": {"cell": {"a": 2.858, "c": 18.174}, "sites": [["Ag", "3a", 0, 0, 0], ["Al", "3a", 0, 0, 0.1627], ["O", "3a", 0, 0, 0.4405], ["O", "3a", 0, 0, 0.8809]], "relaxed_in": "r²SCAN", "starting_structure": "a calculated one from the Alexandria database"}, "values": {"infrared_active_lines": 6, "strongest_line_cm-1": null, "as_calculated_for_the_unstable_structure": {"strongest_line_cm-1": 486, "its_intensity_km_per_mol": 1373, "total_intensity_km_per_mol": 2818, "highest_polar_longitudinal_frequency_cm-1": 788, "lines": [{"frequency_cm-1": -59, "symmetry": "E (⊥ c)", "relative_intensity": 4, "raman_active": true, "kinetic_energy": "O 35%, Ag 35%, Al 29%"}, {"frequency_cm-1": 284, "symmetry": "A1 (∥ c)", "relative_intensity": 11, "raman_active": true, "kinetic_energy": "O 43%, Ag 35%, Al 22%"}, {"frequency_cm-1": 398, "symmetry": "E (⊥ c)", "relative_intensity": 21, "raman_active": true, "kinetic_energy": "O 91%", "motion": "stretches Al–O"}, {"frequency_cm-1": 486, "symmetry": "E (⊥ c)", "relative_intensity": 100, "raman_active": true, "kinetic_energy": "O 54%, Al 46%", "motion": "stretches Al–O"}, {"frequency_cm-1": 611, "symmetry": "A1 (∥ c)", "relative_intensity": 52, "raman_active": true, "kinetic_energy": "Al 51%, O 48%", "motion": "stretches Al–O"}, {"frequency_cm-1": 680, "symmetry": "A1 (∥ c)", "relative_intensity": 18, "raman_active": true, "kinetic_energy": "O 89%"}]}}, "ground_state": {"method": "r²SCAN", "program": "dft", "energy_above_hull_meV_per_atom": 80, "magnetic_order": "none"}, "notes_on_the_results": {"notes": ["No line or strength counts as a value, since the structure is unstable.", "The Born charges, as means over directions and each element's atoms, are 1.26 for Ag, 3.09 for Al and −2.17 for O. A line's dipole needn't follow from the mean Born charges, since their principal values run from 0.98 to 1.81 for Ag.", "An imaginary frequency means that in r²SCAN the crystal would distort along that vibration. Moving the atoms along the vibration at 59i cm⁻¹ would lower the space group to Cm, or further, depending on how its components are combined.", "The remaining notes are on the crystal's structure and ground state.", "The crystal lies 80 meV per atom above another structure of this formula, a measured one (COD 1509232) in space group P6_3/mmc."]}, "run_times": {"this_property": ["r²SCAN DFPT Γ-point phonons, permittivity and Born charges with their ground state (4 atoms, 432 k-points, further k-points of its own for the field's response): 59 s on 4 vCPUs (Intel Xeon)."]}}